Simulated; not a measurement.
{"material": "amorphous SiO₂/largely crystalline HfO₂ with an oxide layer of 75% Ca and 25% Zr", "family": "dipole layers between amorphous silica and largely crystalline hafnia", "design": {"dopant": "Ca", "codopant": "Zr", "share": 25}, "added_cations_1e14_per_cm2": {"Ca": 5.44, "Zr": 1.81}, "method": "Learned potentials made this structure. NEP89 quenched the two films, and PET-MAD relaxed them, and then, with every mass set to 25 u, melted the middle of the stack at 5000 K, held it at 3200 K for 4.5 ps, cooled it to 1400 K in 9 ps and then to 100 K, and relaxed it. r²SCAN at 500 eV (PAW, Γ point, dipole correction) then relaxed it for up to 12 steps, towards 0.12 eV/Å. Atoms tagged 0 stayed where the potentials put them, and those tagged 2 moved as one body. The undoped stacks' and crystalline oxides' values were calculated beforehand in the DFT code, with the same PAW files. A threshold shift is the vacuum step of a blank, which is the same stack with a layer of HfO₂, less this stack's.", "check_against_measurements": "This method missed its check: for six elements, differences between mean shifts were 0.32 V off, where 0.25 was allowed and predicting no change gives 0.44. That supports a large change's direction, and not its size. The other quantities are unchecked. No measured shift was compared for Ca. No measured shift was compared for Zr.", "limits": "There is no silicon channel, gate metal or fixed charge, and the layer was put at the interface by hand. The potentials have no explicit long-range electrostatics. PET-MAD's energies favour large dipoles more than r²SCAN's do, so it probably exaggerates differences between layers. The slab's free faces can set its gap. The melt's height is fixed by an assumed volume for each oxide, which the added thickness mostly repeats.", "note": "This is one small glass. Its step scatters from glass to glass by 0.6 to 1.2 V, depending on the layer, so only the mean of many is a prediction. A state's shares are as the DFT code divides it among the atoms, and another division would give other shares.", "zero_of_the_shifts": "The blank only adds HfO₂ to HfO₂, which should shift nothing, yet its vacuum step lies 0.26 ± 0.05 V from that of the stack with no layer, for an unknown cause. So the zero of these shifts is unsure by about that much, and those from the blank were mostly more negative than the measured ones.", "threshold_shift_of_all_cells_V": {"mean": -0.646, "standard_error": 0.07, "cells": 127, "mean_from_the_stack_with_no_layer": -0.382}, "r2SCAN": {"vacuum_step_hafnia_less_silica_eV": -1.387, "slab_gap_eV": 3.846, "highest_filled_state_shares": {"O": 0.94, "Si": 0.04, "Hf": 0.0, "Ca": 0.02, "Zr": 0.0}, "lowest_empty_state_shares": {"O": 0.39, "Si": 0.01, "Hf": 0.6, "Ca": 0.0, "Zr": 0.0}, "threshold_shift_V": -0.001, "largest_force_left_eV_per_angstrom": 0.961, "dopants": {"Ca": {"effective_coordination_number": 4.51, "oxygen_bond_angstrom": 2.355, "share_of_its_oxygens_on_Si": 0.63, "share_of_its_oxygens_on_Hf": 0.44}, "Zr": {"effective_coordination_number": 5.62, "oxygen_bond_angstrom": 2.09, "share_of_its_oxygens_on_Si": 0.75, "share_of_its_oxygens_on_Hf": 0.25}}, "Si_O_Si_bridges": 39, "oxygens_on_one_Si": 18, "O_O_bonds": 0}, "structure_from_the_learned_potentials": {"cell_angstrom": [10.5, 10.5, 29.0], "elements": "O O O Si O O Si Si O O O O O O Si O O Si Si O O O Si O O Si Si Si Si O O O Si Si O O O O O O O O O Si O Si O O O O O O Si Si Si O Si O Si O Si O O Si O Si Si O O O O O O O Hf O O O Hf O O O Hf O O O O Hf Hf Hf O Hf Hf Hf O Hf Hf O Hf O Hf Hf O O O Hf Hf O O O O O Hf O O O Hf O O O Hf Hf O Hf O Hf Hf O O O O O O O O O Hf O O O O O O O Ca O Zr O Ca O Ca O O O O Ca O Ca Zr O O Ca", "tags": "001010111011001110000110000011110101011110001100110011000111111100001100212122211211121222112121112111212212211112122212222121111112221122221212111111111111111111", "positions_angstrom": [[1.993, 1.491, 9.046], [4.124, 2.274, 7.649], [1.331, 9.156, 12.779], [9.264, 4.665, 6.125], [8.882, 2.361, 12.613], [5.684, 2.677, 5.618], [5.005, 9.123, 9.462], [3.065, 3.476, 11.493], [8.695, 9.01, 10.312], [8.797, 4.752, 7.68], [7.175, 7.514, 12.335], [0.686, 5.703, 9.83], [2.145, 7.383, 8.109], [10.11, 0.345, 8.802], [5.151, 5.61, 12.459], [9.667, 7.622, 12.198], [3.436, 3.56, 9.917], [0.971, 0.713, 8.039], [4.201, 2.12, 6.044], [4.209, 0.537, 5.681], [8.827, 8.846, 6.135], [8.337, 0.97, 10.411], [8.696, 10.308, 9.384], [0.707, 1.694, 6.756], [6.186, 9.282, 6.114], [2.077, 8.446, 6.877], [9.853, 7.606, 6.444], [4.667, 9.713, 6.502], [6.249, 0.241, 11.804], [1.464, 6.51, 12.234], [3.829, 4.582, 12.425], [7.982, 6.57, 10.179], [0.854, 7.152, 9.074], [1.962, 4.945, 17.632], [7.365, 2.613, 7.749], [3.352, 2.05, 12.085], [4.688, 10.034, 8.091], [3.722, 8.953, 10.347], [9.839, 4.935, 12.219], [0.869, 8.223, 10.29], [1.928, 3.215, 14.337], [10.065, 7.369, 8.071], [2.804, 2.816, 5.47], [7.881, 3.848, 8.666], [6.061, 10.081, 10.345], [8.022, 2.275, 11.266], [1.689, 9.894, 7.481], [1.978, 3.761, 7.747], [1.216, 5.424, 16.282], [6.605, 4.927, 8.805], [3.549, 8.567, 6.201], [7.71, 10.076, 8.138], [1.682, 1.719, 14.939], [0.667, 5.325, 11.405], [2.926, 2.761, 8.616], [8.186, 3.61, 5.452], [1.425, 3.113, 6.362], [5.814, 7.691, 9.086], [8.344, 7.746, 11.242], [7.168, 7.81, 15.06], [6.435, 6.285, 9.693], [6.463, 1.905, 11.761], [7.403, 10.061, 12.741], [0.754, 8.006, 11.917], [9.304, 6.249, 5.708], [7.235, 2.443, 6.126], [7.643, 9.903, 6.527], [7.726, 0.898, 5.836], [8.278, 3.468, 10.187], [4.671, 6.979, 13.229], [0.268, 4.088, 5.792], [0.856, 7.983, 5.893], [8.412, 4.889, 23.496], [4.249, 8.314, 17.675], [1.868, 3.136, 23.12], [9.475, 6.537, 17.718], [8.41, 1.39, 23.491], [0.396, 10.137, 21.734], [9.783, 8.386, 22.021], [4.594, 1.438, 19.935], [6.1, 6.355, 18.441], [0.394, 3.138, 21.732], [6.145, 1.42, 17.09], [0.322, 1.355, 14.081], [3.36, 4.065, 17.628], [3.119, 10.144, 21.536], [2.298, 6.337, 18.467], [1.869, 10.137, 23.122], [1.869, 6.636, 23.115], [7.119, 6.637, 23.123], [4.32, 4.872, 19.957], [0.384, 1.646, 18.225], [4.535, 8.389, 22.018], [3.54, 10.272, 19.247], [3.163, 8.389, 23.488], [5.99, 7.829, 16.742], [3.194, 9.659, 16.207], [4.44, 0.472, 17.504], [7.116, 3.136, 23.12], [7.185, 0.99, 18.831], [7.992, 2.911, 19.4], [9.678, 4.677, 16.902], [0.72, 1.388, 23.548], [7.389, 8.577, 18.254], [3.163, 4.886, 23.486], [9.782, 1.387, 22.02], [8.533, 10.041, 19.224], [5.972, 8.391, 23.548], [5.645, 3.136, 21.73], [9.458, 8.282, 19.881], [5.519, 2.925, 15.841], [4.872, 8.956, 15.325], [3.568, 3.045, 19.432], [3.121, 6.639, 21.532], [9.67, 4.287, 14.908], [5.647, 6.639, 21.733], [4.53, 1.386, 22.02], [0.722, 4.89, 23.546], [8.593, 4.83, 19.574], [8.37, 10.138, 21.537], [7.118, 10.137, 23.12], [9.781, 4.888, 22.021], [8.413, 8.387, 23.494], [5.831, 4.612, 16.857], [0.722, 8.384, 23.546], [4.134, 6.773, 19.157], [8.182, 6.789, 19.208], [1.944, 8.27, 15.748], [1.203, 1.763, 16.479], [9.528, 1.468, 19.914], [7.665, 5.05, 16.397], [8.369, 6.637, 21.538], [0.397, 6.637, 21.726], [5.971, 4.887, 23.545], [6.198, 3.288, 18.409], [2.117, 1.64, 19.287], [4.534, 4.887, 22.016], [5.969, 1.387, 23.546], [3.116, 3.133, 21.533], [3.162, 1.389, 23.496], [4.867, 6.188, 16.12], [8.367, 3.141, 21.536], [4.365, 8.539, 20.019], [5.649, 10.138, 21.727], [8.787, 0.393, 14.269], [7.205, 0.533, 15.801], [0.04, 3.352, 13.425], [2.091, 9.801, 18.045], [8.072, 5.831, 13.943], [4.994, 10.369, 12.777], [4.961, 2.615, 13.646], [2.912, 0.682, 14.845], [0.805, 3.999, 18.314], [9.12, 2.834, 17.701], [9.934, 10.352, 17.898], [0.665, 8.086, 17.63], [5.46, 5.859, 10.908], [2.905, 10.348, 11.821], [5.98, 8.593, 13.62], [6.215, 4.749, 13.307], [1.455, 3.882, 11.633], [2.82, 6.533, 14.703]]}, "structure_after_r2SCAN": {"cell_angstrom": [10.5, 10.5, 29.0], "elements": "O O O Si O O Si Si O O O O O O Si O O Si Si O O O Si O O Si Si Si Si O O O Si Si O O O O O O O O O Si O Si O O O O O O Si Si Si O Si O Si O Si O O Si O Si Si O O O O O O O Hf O O O Hf O O O Hf O O O O Hf Hf Hf O Hf Hf Hf O Hf Hf O Hf O Hf Hf O O O Hf Hf O O O O O Hf O O O Hf O O O Hf Hf O Hf O Hf Hf O O O O O O O O O Hf O O O O O O O Ca O Zr O Ca O Ca O O O O Ca O Ca Zr O O Ca", "tags": "001010111011001110000110000011110101011110001100110011000111111100001100212122211211121222112121112111212212211112122212222121111112221122221212111111111111111111", "positions_angstrom": [[1.993, 1.491, 9.046], [4.124, 2.274, 7.649], [1.319, 9.159, 12.757], [9.264, 4.665, 6.125], [8.841, 2.35, 12.634], [5.684, 2.677, 5.618], [5.013, 9.107, 9.447], [3.029, 3.482, 11.481], [8.713, 9.01, 10.289], [8.797, 4.752, 7.68], [7.147, 7.563, 12.266], [0.684, 5.699, 9.814], [2.145, 7.383, 8.109], [10.11, 0.345, 8.802], [5.119, 5.613, 12.41], [9.652, 7.615, 12.171], [3.434, 3.562, 9.914], [0.971, 0.713, 8.039], [4.201, 2.12, 6.044], [4.209, 0.537, 5.681], [8.827, 8.846, 6.135], [8.34, 0.97, 10.426], [8.692, 10.319, 9.381], [0.707, 1.694, 6.756], [6.186, 9.282, 6.114], [2.077, 8.446, 6.877], [9.853, 7.606, 6.444], [4.667, 9.713, 6.502], [6.219, 0.278, 11.771], [1.431, 6.495, 12.23], [3.788, 4.596, 12.404], [7.982, 6.555, 10.158], [0.854, 7.152, 9.074], [2.061, 5.191, 17.633], [7.365, 2.613, 7.749], [3.289, 2.047, 12.064], [4.688, 10.034, 8.091], [3.724, 8.934, 10.321], [9.796, 4.933, 12.179], [0.874, 8.224, 10.286], [1.885, 3.284, 14.276], [10.065, 7.369, 8.071], [2.804, 2.816, 5.47], [7.881, 3.848, 8.666], [6.062, 10.074, 10.33], [8.005, 2.281, 11.263], [1.689, 9.894, 7.481], [1.978, 3.761, 7.747], [1.127, 5.492, 16.348], [6.602, 4.92, 8.784], [3.549, 8.567, 6.201], [7.71, 10.076, 8.138], [1.644, 1.851, 15.035], [0.632, 5.318, 11.383], [2.926, 2.761, 8.616], [8.186, 3.61, 5.452], [1.425, 3.113, 6.362], [5.83, 7.691, 9.057], [8.34, 7.747, 11.2], [7.24, 7.953, 14.96], [6.433, 6.281, 9.663], [6.427, 1.938, 11.707], [7.354, 10.136, 12.758], [0.739, 7.997, 11.908], [9.304, 6.249, 5.708], [7.235, 2.443, 6.126], [7.643, 9.903, 6.527], [7.726, 0.898, 5.836], [8.285, 3.466, 10.183], [4.644, 7.008, 13.142], [0.268, 4.088, 5.792], [0.856, 7.983, 5.893], [8.214, 5.144, 23.467], [4.274, 8.265, 17.53], [1.67, 3.391, 23.091], [9.388, 6.68, 17.666], [8.211, 1.644, 23.463], [0.198, 10.392, 21.706], [9.584, 8.641, 21.992], [4.33, 1.838, 19.84], [6.11, 6.474, 18.39], [0.196, 3.393, 21.704], [6.038, 1.589, 17.179], [0.233, 1.435, 14.282], [3.555, 4.47, 17.519], [2.921, 10.399, 21.508], [2.259, 6.631, 18.404], [1.67, 10.392, 23.094], [1.67, 6.89, 23.087], [6.921, 6.892, 23.095], [4.137, 5.062, 19.944], [0.297, 1.674, 18.214], [4.336, 8.644, 21.99], [3.325, 10.557, 19.256], [2.964, 8.644, 23.46], [6.06, 7.928, 16.639], [3.248, 9.678, 16.19], [4.41, 0.479, 17.555], [6.917, 3.391, 23.092], [7.106, 1.208, 18.908], [8.015, 3.145, 19.394], [9.616, 4.857, 16.798], [0.521, 1.643, 23.52], [7.338, 8.748, 18.191], [2.964, 5.141, 23.458], [9.584, 1.642, 21.992], [8.42, 10.206, 19.171], [5.773, 8.646, 23.52], [5.446, 3.391, 21.702], [9.331, 8.49, 19.868], [5.363, 3.007, 15.836], [4.974, 9.129, 15.284], [3.108, 3.367, 19.428], [2.923, 6.894, 21.504], [9.678, 4.416, 14.848], [5.449, 6.894, 21.705], [4.332, 1.641, 21.992], [0.523, 5.145, 23.517], [8.713, 5.055, 19.708], [8.172, 10.392, 21.509], [6.919, 10.392, 23.092], [9.582, 5.142, 21.992], [8.214, 8.642, 23.465], [5.706, 4.721, 16.762], [0.523, 8.639, 23.518], [4.118, 6.991, 19.118], [8.126, 6.945, 19.196], [2.012, 8.284, 15.67], [1.273, 2.104, 16.586], [9.434, 1.653, 19.885], [7.624, 5.129, 16.309], [8.171, 6.892, 21.509], [0.199, 6.891, 21.698], [5.772, 5.142, 23.517], [6.384, 3.489, 18.274], [1.891, 1.619, 19.409], [4.335, 5.142, 21.988], [5.77, 1.641, 23.518], [2.917, 3.388, 21.505], [2.963, 1.644, 23.468], [4.998, 6.335, 15.86], [8.168, 3.396, 21.508], [4.18, 8.785, 19.957], [5.45, 10.393, 21.699], [8.717, 0.392, 14.37], [7.21, 0.766, 15.947], [-0.007, 3.368, 13.407], [2.071, 9.859, 17.94], [8.024, 5.882, 13.878], [4.945, 10.418, 12.724], [4.881, 2.572, 13.65], [2.85, 0.786, 14.951], [1.276, 4.138, 18.638], [9.304, 3.127, 17.758], [9.838, 10.495, 17.827], [0.643, 8.18, 17.504], [5.442, 5.844, 10.86], [2.863, 10.343, 11.726], [5.943, 8.633, 13.542], [6.186, 4.763, 13.26], [1.414, 3.874, 11.606], [2.822, 6.549, 14.591]]}, "run_times": ["melt and quench of 2 cells with the learned potential PET-MAD, 64 runs (162 atoms): 1,955 to 5,903 s each on 4 vCPUs (AMD EPYC, Intel Xeon).", "r²SCAN relaxation, 127 runs (162 atoms): 81 to 926 s each on 16 vCPUs (AMD EPYC, Intel Xeon).", "HSE06 single point, 4 runs (162 atoms): 489 to 983 s each on 16 vCPUs (AMD EPYC, Intel Xeon)."]}